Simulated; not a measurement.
{"property": "how strain changes a point defect's energies", "host": "zinc-blende ZnTe", "formula": "ZnTe", "defect": "Cl on a site of Te paired with N on a site of Te", "symbol": "Cl_Te–N_Te", "method": "Plane-wave PAW DFT, in a supercell of 256 sites with one k-point away from Γ, Gaussian smearing of 0.01 eV and no symmetry, at 0 K and without vibrations, dispersion or spin–orbit coupling. Each charge starts from its own lowest site, structure and spin, which a search of many sites, rebonded shapes and random moves had found in r²SCAN and HSE06, without strain and with an older build. HSE06 relaxed the atoms to 0.005 eV/Å without strain, and to 0.01 at each strain of the series. DD-r²SCAN and r²SCAN each moved the atoms again, without strain. Each method has its own lattice and elastic constants, and its cutoff's middle is 510 eV in HSE06, 570 eV in DD-r²SCAN and 570 eV in r²SCAN. DD-r²SCAN is a dielectric-dependent global hybrid on r²SCAN, whose 12.7% of exact exchange is the inverse of r²SCAN's optical permittivity. G₀W₀ gives only the slope of the host's gap, on r²SCAN's orbitals and lattice and among 6×6×6 k-points. Each relaxed cell was searched for lower electronic states. A strained one starts from the unstrained structure and magnetic order, so another form may come lower under strain. Dipoles come from the stress less the perfect supercell's, averaged over the defect's own symmetry.", "known_error": "Against measurements, and as a share of their mean size, HSE06 missed the volumes of 12 dopants in Si, Ge, GaAs and diamond by 20% on average, the pressure shifts of 16 levels in Si, Ge, GaAs and InP by 19%, and the traceless dipoles of 6 defects in Si and diamond by 26%, with every clear sign right. Most of those levels' shifts are largely the band's own. No other host was checked, and so no oxide or nitride.", "definitions": "Strain and stress are positive in tension. The conventional cell's a lies along x and its b in the plane of x and y, and tensors are listed as xx, yy, zz, yz, xz and xy. The elastic dipole is minus the formation energy's slope in the strain, with the atoms' chemical potentials fixed. The relaxation volume is that energy's slope in the pressure, where 1 Å³ is 6.24 meV/GPa. It's the crystal's change of volume at a fixed number of sites. An atom's listed neighbours are only its nearest, and may leave out bonds that are over about a tenth longer. Under biaxial strain the crystal is a film on the named plane with a free face, and under uniaxial stress a bar along the named direction with free sides, both by linear elasticity. Slopes are for the printed orientation under each equivalent plane or direction. The series takes at each sign the one that lowers the energy most, as if the defect could turn.", "notes": ["By the search it can also take the charge -2, at which it wasn't strained."], "host_crystal": {"space_group": "F-43m", "a_b_c_Å": {"HSE06": [6.146, 6.146, 6.146], "DD-r²SCAN": [6.111, 6.111, 6.111], "r²SCAN": [6.114, 6.114, 6.114]}, "volume_per_atom_Å3": {"HSE06": 29.02, "DD-r²SCAN": 28.53, "r²SCAN": 28.57}, "bulk_modulus_GPa": {"HSE06": 48, "DD-r²SCAN": 51, "r²SCAN": 50}, "elastic_constants_in_HSE06_GPa": {"C11": 69, "C12": 37, "C44": 32}, "band_gap_eV": {"HSE06": 2.16, "DD-r²SCAN": 2.5, "r²SCAN": 1.8}, "gap_under_pressure_meV_per_GPa": {"HSE06": 109.3, "DD-r²SCAN": 105.5, "r²SCAN": 100.9, "G₀W₀": 112.7}}, "states": [{"charge": 0, "net_spin_μB": 0, "structure_in_HSE06": {"point_group_within_0.04_Å": "m", "in_words": "One N has 4 Zn at 1.94 to 2.01 Å, and lies on a site of Te, which in the perfect crystal has 4 neighbours at a mean 2.66 Å. One Cl has 3 Zn at 2.53 to 2.62 Å, and lies 0.36 Å from a site of Te, which in the perfect crystal has 4 neighbours at a mean 2.66 Å. The host's other largest moves are Zn by 0.96 Å, Zn by 0.70 Å, Zn by 0.70 Å and Zn by 0.53 Å.", "nearest_atoms_Å": ["N -0.12 1.69 -1.69", "Cl 0.12 -1.69 1.69", "Zn -1.51 0.74 -0.74", "Zn 1.02 2.81 -0.50", "Zn 1.02 0.50 -2.81", "Zn -1.22 2.88 -2.88", "Zn -1.54 -3.04 3.04", "Zn 1.52 -3.04 -0.05", "Zn 1.52 0.06 3.05"]}, "Bader_charges_and_volumes_in_HSE06": "N -1.48 e and 17.3 Å³; Cl -0.70 e and 33.5 Å³; the perfect host's Te -0.64 e and 41.0 Å³; the perfect host's Zn +0.64 e and 17.0 Å³", "elastic_dipole_eV": {"HSE06": [-15.4, -13.1, -13.1, -2.9, 1.4, -1.4], "DD-r²SCAN": [-16.4, -14.0, -14.0, -2.9, 1.3, -1.3], "r²SCAN": [-16.1, -13.7, -13.7, -2.8, 1.3, -1.3]}, "relaxation_volume_Å3": {"HSE06": -46.8, "DD-r²SCAN": -46.6, "r²SCAN": -46.6}, "slopes_of_the_formation_energy": {"meV_per_%_of_biaxial_strain": {"(0 0 1), (0 1 0)": {"HSE06": 145, "DD-r²SCAN": 152, "r²SCAN": 149}, "(1 0 0)": {"HSE06": 97, "DD-r²SCAN": 100, "r²SCAN": 99}}, "meV_per_%_of_strain_under_uniaxial_stress": {"[1 1 0], [1 0 -1]": {"HSE06": 85, "DD-r²SCAN": 89, "r²SCAN": 87}, "[1 -1 0], [1 0 1]": {"HSE06": 57, "DD-r²SCAN": 62, "r²SCAN": 61}, "[0 1 1]": {"HSE06": 77, "DD-r²SCAN": 79, "r²SCAN": 78}, "[0 1 -1]": {"HSE06": 19, "DD-r²SCAN": 20, "r²SCAN": 20}}}}], "agreement_of_the_methods": "Each of the defect's volumes and slopes has 3 methods. Of the 7 that aren't close to zero, they agree on every sign, and their range is a median 4% of the largest size.", "series_in_HSE06": {"hydrostatic_pressure": {"volume_change_%": [-1.5, 0.0, 1.5], "pressure_GPa": [0.74, 0.0, -0.69], "band_gap_eV": [2.236, 2.157, 2.08], "charge_0": {"change_in_formation_energy_meV": [-216, 0, 202], "mean_distance_from_N_to_its_4_nearest_Zn_Å": [1.976, 1.982, 1.987], "mean_distance_from_Cl_to_its_3_nearest_Zn_Å": [2.57, 2.587, 2.605]}}, "biaxial_strain_on_(0 0 1)_unless_another_is_named": {"strain_%": [-2.0, -1.0, 0.0, 1.0, 2.0], "stress_GPa": [-1.42, -0.68, 0.0, 0.64, 1.24], "volume_change_per_unit_strain": 0.93, "band_gap_eV": [2.188, 2.176, 2.157, 2.056, 1.958], "charge_0": {"plane": ["(0 0 1)", "(0 0 1)", null, "(1 0 0)", "(1 0 0)"], "change_in_formation_energy_meV": [-316, -152, 0, 91, 172], "mean_distance_from_N_to_its_4_nearest_Zn_Å": [1.972, 1.977, 1.982, 1.985, 1.987], "mean_distance_from_Cl_to_its_3_nearest_Zn_Å": [2.565, 2.576, 2.587, 2.599, 2.611]}}, "uniaxial_stress_along_[1 1 0]_unless_another_is_named": {"strain_%": [-1.0, 0.0, 1.0], "stress_GPa": [-0.67, 0.0, 0.64], "volume_change_per_unit_strain": 0.46, "band_gap_eV": [2.131, 2.157, 2.107], "charge_0": {"direction": ["[1 1 0]", null, "[0 1 -1]"], "change_in_formation_energy_meV": [-88, 0, 16], "mean_distance_from_N_to_its_4_nearest_Zn_Å": [1.979, 1.982, 1.982], "mean_distance_from_Cl_to_its_3_nearest_Zn_Å": [2.579, 2.587, 2.583]}}}, "run_times": ["HSE06 relaxation and search for lower states of the perfect supercell, in the DFT code (256 atoms): 156 s on one H200.", "HSE06 relaxation and search for lower states, in the DFT code (256 atoms): 185 s on one H100.", "HSE06 relaxations and searches for lower states under strain of the perfect supercell, in the DFT code, 4 runs (256 atoms): 285 to 561 s each on one H200.", "HSE06 relaxations and searches for lower states under strain of the perfect supercell, in the DFT code (256 atoms): 320 s on one H100.", "HSE06 relaxations and searches for lower states under strain, in the DFT code (256 atoms): 1,398 s on one H100.", "DD-r²SCAN relaxation and search for lower states of the perfect supercell, in the DFT code (256 atoms): 215 s on one H200.", "DD-r²SCAN relaxation and search for lower states, in the DFT code (256 atoms): 240 s on one H100.", "r²SCAN relaxation and search for lower states of the perfect supercell, in the DFT code (256 atoms): 479 s on 32 vCPUs (AMD EPYC).", "r²SCAN relaxation and search for lower states, in the DFT code (256 atoms): 957 s on 32 vCPUs (AMD EPYC 9755)."]}